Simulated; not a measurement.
{"formula": "Ba2AgInTe5", "space_group": "Cmc2_1", "property": "orbital make-up of the electronic states", "method": {"name": "r²SCAN+rVV10, with Löwdin's projections of the states", "program": "our DFT code", "known_error": "In our tests on 61 crystals, our DFT code and VASP agreed within 0.05 eV on a centre and 1 point on a share nine times in ten, but another choice of orbitals often changes a share by 10 to 60% of itself, and typically moves a centre by 0.1 eV, or by 0.3 for an early metal's d and 0.7 for a metal's p."}, "notes": ["Our DFT code projects the states on free atoms' orbitals, made orthogonal by Löwdin's method, and our own script averages over energy, so counts and shares are approximate.", "A shell's centre is the mean energy of the middle 80% of its filled states, over all its element's atoms, and its marks are the means around their 10% and 90% points. Its count includes its share of the bonds, so a formally empty shell has one too.", "Energies are from the valence-band top, and states are counted down to −12 eV, or −17 for Ba 5p, In 5s, In 5p, Te 5s and Te 5p. A shell may have gaps between its marks, so its centre is a mean and needn't be a level. Weight in a distant band can pull a mark far out, and the centre too.", "The shares of the highest filled and the lowest empty state are means over any states that are degenerate with them. Those within 0.3 eV can differ, since a flatter band nearby can outweigh that state.", "The rest of the states lies in shells that aren't named, such as most elements' outer s, or in no orbital, as between the atoms. Most metals' empty p shells aren't projected on, so their neighbours' counts and shares take in part of that weight.", "The empty d shell of Ba is projected on for the shares, and not for the counts.", "The d shell of Ba is wide enough to take in part of the neighbours' states, so its weight in the filled states can be too high.", "These states are calculated without spin–orbit coupling, which would split Ba 5p, In 5p and Te 5p.", "The remaining notes are on the crystal's structure and ground state.", "r²SCAN+rVV10 puts Cu's and Ag's filled d levels too high, so such a compound's gap is typically 0.6 to 1.1 eV too narrow, and can close."], "structure": {"cell": {"a": 4.811, "b": 21.367, "c": 13.002}, "sites": [["Ag", "4a", 0, 0.2466, 0], ["Ba", "4a", 0, 0.0649, 0.3713], ["Ba", "4a", 0, 0.1548, 0.7189], ["In", "4a", 0, 0.4268, 0.5366], ["Te", "4a", 0, 0.0189, 0.1144], ["Te", "4a", 0, 0.2983, 0.5732], ["Te", "4a", 0, 0.318, 0.8092], ["Te", "4a", 0, 0.375, 0.0335], ["Te", "4a", 0, 0.4435, 0.3255]], "relaxed_in": "r²SCAN+rVV10", "starting_structure": "a calculated one from the Alexandria database"}, "values": {"filled_shells": {"Ag 4d": {"electrons_per_atom": 9.9, "centre_eV": -4.02, "lower_mark_eV": -4.6, "upper_mark_eV": -2.5}, "Ba 5p": {"electrons_per_atom": 6.0, "centre_eV": -13.29, "lower_mark_eV": -13.6, "upper_mark_eV": -12.5}, "In 5s": {"electrons_per_atom": 1.1, "centre_eV": -6.09, "lower_mark_eV": -11.1, "upper_mark_eV": -3.5}, "In 5p": {"electrons_per_atom": 1.8, "centre_eV": null, "lower_mark_eV": null, "upper_mark_eV": -1.5}, "Te 5s": {"electrons_per_atom": 1.8, "centre_eV": -10.59, "lower_mark_eV": -11.8, "upper_mark_eV": -8.0}, "Te 5p": {"electrons_per_atom": 4.8, "centre_eV": -2.03, "lower_mark_eV": -4.4, "upper_mark_eV": -0.7}}, "shares_within_0.3_eV_of_the_valence_band_top_percent": {"Te 5p": 81, "Ag 4d": 9, "Ba 5d": 5, "In 5p": 1, "the rest": 3}, "shares_within_0.3_eV_of_the_conduction_band_bottom_percent": {"Te 5p": 48, "In 5s": 19, "Ba 5d": 11, "In 5p": 8, "Te 5s": 6, "Ag 4d": 1, "the rest": 8}, "shares_of_the_highest_filled_state_percent": {"Te 5p": 82, "Ag 4d": 11, "Ba 5d": 5, "the rest": 2}, "shares_of_the_lowest_empty_state_percent": {"Te 5p": 48, "In 5s": 21, "Ba 5d": 12, "In 5p": 7, "Te 5s": 5, "the rest": 7}}, "ground_state": {"method": "r²SCAN+rVV10", "program": "our DFT code", "energy_above_hull_meV_per_atom": 81, "magnetic_order": "none"}, "notes_on_the_results": {"notes": ["Part of In 5p lies far down, among the s bands, which pull its lower mark down to −11.0 eV, and can pull its centre too, which comes out at −4.60 eV, so neither is given as a value.", "The highest energy at which Ba 5p holds most of the states is −12.90 eV, and the next band begins 1.05 eV above that."]}, "run_times": {"this_property": ["Our DFT code, r²SCAN+rVV10 single point with density of states, 2 runs (18 atoms, 108 k-points, 720-point k-mesh for the density of states): 3.7 to 3.9 min each on 16 vCPUs (AMD EPYC).", "Of these, the runs added for the analysis of the shells (methods run: r²SCAN+rVV10) used 59 vCPU-minutes.", "Of these, the runs added for the analysis of the band edges (methods run: r²SCAN+rVV10) used 62 vCPU-minutes.", "A calculation may also rest on runs that weren't added for it."]}}